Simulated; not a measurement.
{"formula": "K4U3TiN8", "space_group": "C2", "property": "magnetic ordering temperature, exchange couplings and magnons", "method": {"name": "r²SCAN linear response, with a classical Monte Carlo", "program": "The DFT code and UppASD 6.0.2", "known_error": "Our tests had too few crystals with such spins to give its error."}, "notes": ["These values belong to the calculated collinear order, which may well not be the real one, and another order would have others.", "The spins are turned slightly, with all the electrons free to relax, and the energy is mapped on E = −Σ J e·e over pairs of unit vectors, so a positive J favours parallel spins.", "The response is on a k-mesh of 64 points, with 332 empty bands and a smearing of 0.05 eV.", "The Curie–Weiss temperature is much rougher than an ordering temperature, and can have the wrong sign where couplings compete.", "With the same couplings, quantum spins S would have mean-field and Curie–Weiss temperatures (S + 1)/S times as large as these classical ones.", "An element's sites are numbered as they come in the structure.", "The remaining notes are on the crystal's structure and ground state.", "A partly filled 5f shell has several states in r²SCAN, and a calculation can end in one that is up to 0.1 eV per atom above the lowest, with another gap and another ranking of the magnetic orders. An order of the 5f electrons can distort a crystal far more here than it really does: in our tests it strained a cubic one by 3.5%. In our tests against measurement, r²SCAN bound U₂N₃ too strongly, by 0.12 to 0.15 eV per atom, though it had UN's formation energy right.", "The ground state's moments on uranium are the spins alone, without the orbital moments that spin–orbit coupling brings. The real moments on uranium, and their order, may be quite different, or they may vanish.", "r²SCAN puts the filled 5f levels of uranium too high and the empty ones too low, so the real gap may be much wider than r²SCAN's.", "The ground state's two gaps alone don't show whether spin–orbit coupling has inverted the bands.", "With spin–orbit coupling a gap in r²SCAN is usually too narrow, unless the bands are inverted, so it needn't be nearer the real one than the gap without.", "r²SCAN can choose the wrong magnetic order, or give one to a crystal that really has none."], "caution": "Some of these results are doubtful; see the notes after them.", "structure": {"cell": {"a": 11.877, "b": 6.961, "c": 7.504, "beta": 122.31}, "sites": [["K", "2a", 0, 0, 0], ["K", "2a", 0, 0.4891, 0], ["K", "4c", 0.2443, 0.7641, 0.994], ["U", "2b", 0, 0.5123, 0.5], ["U", "4c", 0.2465, 0.7566, 0.4947], ["Ti", "2b", 0, 0.0478, 0.5], ["N", "4c", 0.0213, 0.251, 0.3399], ["N", "4c", 0.0302, 0.7274, 0.3246], ["N", "4c", 0.2096, 0.0103, 0.652], ["N", "4c", 0.2187, 0.5111, 0.6648]], "relaxed_in": "r²SCAN", "starting_structure": "a calculated one from the Alexandria database"}, "values": {"neel_temperature_K": null}, "ground_state": {"method": "r²SCAN", "program": "dft", "energy_above_hull_meV_per_atom": 35, "magnetic_order": "antiferromagnetic", "kind_of_order_is_decided_in_this_method": false}, "notes_on_the_results": {"notes": ["Because of the f moments of U, none of the figures below is given as a value.", "In this calculation it is an insulator. Its spins are U2 0.98 μB, with what they induce around them. Spin–orbit coupling is left out, and the functional describes the f moments of U badly, so what follows may be far from the truth.", "The chief couplings in meV, each with the first atom's number of such neighbours and how their spins lie: U2–U2 −5.29 (2 at 3.48 Å, opposed), +0.54 (1 at 5.98 Å, parallel), −0.31 (2 at 6.88 Å, opposed), +0.01 (2 at 6.88 Å, opposed), −0.05 (2 at 7.49 Å, parallel), −0.01 (2 at 7.49 Å, parallel).", "All of one atom's couplings add up to: U2 +11.8 meV. In such a sum each counts as positive where it favours this order. The model fades them out between 7 and 14 Å, and each sum is of the faded ones, though the chief couplings are given whole. In the model, parallel spins lie 11 meV per spin above this order, with the structure held.", "In the model this order is stable against every small turn, so no spiral, canting or other order lies lower.", "In a classical Monte Carlo (UppASD) it orders at 17 K, against 46 K in mean field. In one direction its order has next to no stiffness, since its layers or chains are hardly coupled or since couplings cancel, and a lone layer or chain of such spins never quite orders. So the Monte Carlo's figure is only an estimate: the temperature at which the order spreads across the finite sample that was simulated, or across one of its layers. Whether and where the real crystal orders would depend on its anisotropy and on quantum fluctuations, which are left out. The Curie–Weiss temperature is −42 K for these classical spins.", "Magnons, by UppASD's linear spin-wave theory without anisotropy: their band is 25 meV wide, and long waves travel at 12 km/s in the fastest direction and 2.2 in the slowest.", "In our tests this response put near neighbours' couplings up to about 4 meV too far in favour of the order that it started from. With couplings as weak as these, that can decide whether the order is stable, and raise its temperature and its magnons' energies and speeds.", "The remaining notes are on the crystal's structure and ground state.", "The crystal's relaxation began in space group R-3m with 16 atoms in the primitive cell, and didn't keep that symmetry.", "Against the structure on which the magnetic orders were first compared, the lowest one's relaxation strains the crystal by up to 1.8% and shifts atoms by up to 0.29 Å."]}, "run_times": {"this_property": ["r²SCAN single point (32 atoms, 30 k-points, spin-polarised, light settings): 20 s on 16 vCPUs (Intel Xeon).", "r²SCAN single point with exchange couplings (32 atoms, 64 k-points, spin-polarised): 17 min on 32 vCPUs (Intel Xeon).", "UppASD, classical Heisenberg Monte Carlo temperature scan with the model's ground state and spin waves (4 spins and 184 couplings per cell, supercells of some thousands of spins): 19 s on 16 vCPUs (Intel Xeon).", "Together these used 9.3 vCPU-hours."]}}